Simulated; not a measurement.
{"formula": "PbSnO3", "space_group": "Fd-3m", "property": "plasma frequency and Fermi velocity", "method": {"name": "r²SCAN", "program": "The DFT code and BoltzTraP2 26.3.1", "known_error": "In our tests on 28 metals, its plasma frequencies missed the measured ones by 13% in the median and were mostly too high, most of all in the magnets Fe and FeSn, at 1.7 and 2.6 times the measured."}, "notes": ["BoltzTraP2 interpolated the bands from 413 irreducible k-points. The sums over the Fermi surface are at 300 K, without spin–orbit coupling. The plasma frequency is Drude's, unscreened. All electrons are taken to have one mean free path λ, which isn't calculated. Correlations that make electrons heavier are left out.", "The remaining notes are on the crystal's structure and ground state.", "A real form can lie above another if it is made at high pressure or temperature. DFT can also misrank two forms, as r²SCAN puts rutile above anatase, and hcp Co above bcc."], "caution": "The crystal's structure or ground state is in some doubt; see the notes after the results.", "structure": {"origin_choice": 2, "cell": {"a": 10.621}, "sites": [["Pb", "16c", 0, 0, 0], ["Sn", "16d", 0.5, 0.5, 0.5], ["O", "48f", 0.42, 0.125, 0.125]], "relaxed_in": "r²SCAN", "starting_structure": "a calculated one from the Materials Project"}, "values": {"plasma_frequency_eV": 1.53, "rms_fermi_velocity_1e5_m_per_s": 1.78, "resistivity_times_mean_free_path_1e-16_ohm_m2": 65.8}, "ground_state": {"method": "r²SCAN", "program": "dft", "energy_above_hull_meV_per_atom": 179, "magnetic_order": "none"}, "notes_on_the_results": {"notes": ["On their own k-mesh, these sums have 0.42 states per eV and atom at the Fermi level.", "The remaining notes are on the crystal's structure and ground state.", "Another structure of this formula, one from OQMD in space group R-3, lies 159 meV per atom below the crystal."]}, "run_times": {"this_property": ["r²SCAN single point with band energies (20 atoms, 6×6×6 k-mesh, bands at 16 k-points): 9 s on 4 vCPUs (AMD EPYC).", "r²SCAN single point with band energies, 8 runs (20 atoms, 6×6×6 k-mesh): from 7 s (bands at 35 k-points) to 27 s (bands at 320 k-points) on 16 vCPUs (AMD EPYC), summing to 2.5 min.", "BoltzTraP2, band interpolation and Boltzmann transport, 5 runs (20 atoms, 9 bands): from 3 s (72 irreducible k-points) to 7 s (413 irreducible k-points) on 4 vCPUs (AMD EPYC), summing to 25 s.", "Together these used 42 vCPU-minutes."]}}